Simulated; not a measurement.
{"formula": "C6H4N10S2Zn", "space_group": "C2/c", "property": "relaxed structure and formation energy", "method": {"name": "r²SCAN+rVV10", "program": "dft", "known_error": "On molecular and organic crystals with hydrogen in our tests, none with a Hubbard U, it put 14 formation energies 0.1 eV per atom below their measured enthalpies, and made volumes 5% too small, on average. Its competing phases and elements may have used one too. Put on one zero, their energies agreed within 0.13 meV per atom in nine of ten, but about one magnetic run in fifty ended in another state."}, "notes": ["The hull is built from a list of measured and predicted phases of these elements, in the same method. Most of those were relaxed by a learned potential and then loosely by DFT, which in a few left the potential's cell as it was.", "An organic compound can lie far above the hull and still keep, since its bonds change only over high barriers.", "The groups are judged by their atoms' distances, and leave out bonds to metals.", "A label such as C1 counts that element's sites, in the structure's order.", "The formation energy is relative to hcp Zn, graphite, N₂ molecules, H₂ molecules and orthorhombic S₈.", "Our list of phases has no other structure of this formula, so none was compared.", "The gap in r²SCAN+rVV10 is typically 20 to 30% too narrow, by our tests."], "structure": {"cell": {"a": 11.827, "b": 5.728, "c": 17.767, "beta": 106.96}, "sites": [["Zn", "4e", 0, 0.2337, 0.25], ["C", "8f", 0.0428, 0.0763, 0.6201], ["C", "8f", 0.1518, 0.5098, 0.8852], ["C", "8f", 0.2268, 0.2239, 0.8329], ["N", "8f", 0.0213, 0.0634, 0.1627], ["N", "8f", 0.126, 0.4579, 0.3094], ["N", "8f", 0.1735, 0.3625, 0.7758], ["N", "8f", 0.2158, 0.3089, 0.9027], ["N", "8f", 0.2403, 0.3061, 0.0274], ["H", "8f", 0.1265, 0.3807, 0.4269], ["H", "8f", 0.2255, 0.4346, 0.1711], ["S", "8f", 0.0701, 0.2688, 0.5619]], "relaxed_in": "r²SCAN+rVV10", "before_relaxation": {"source": "a measured one from the Crystallography Open Database", "space_group": "C2/c", "cell": {"a": 12.248, "b": 5.678, "c": 17.951, "beta": 106.57}, "sites": [["Zn", "4e", 0, 0.2398, 0.25], ["C", "8f", 0.0476, 0.0734, 0.6223], ["C", "8f", 0.1465, 0.5029, 0.8855], ["C", "8f", 0.2276, 0.227, 0.8342], ["N", "8f", 0.0257, 0.0619, 0.1648], ["N", "8f", 0.122, 0.4621, 0.3109], ["N", "8f", 0.1742, 0.3632, 0.7776], ["N", "8f", 0.2131, 0.3073, 0.9029], ["N", "8f", 0.2402, 0.3072, 0.0268], ["H", "8f", 0.1223, 0.4027, 0.4215], ["H", "8f", 0.2295, 0.4083, 0.1711], ["S", "8f", 0.0772, 0.264, 0.5639]]}}, "values": {"formation_energy_eV_per_atom": 0.189, "energy_above_hull_meV_per_atom": 388, "cohesive_energy_eV_per_atom": 4.65, "band_gap_eV": 1.51, "gap_is_direct": false, "least_direct_gap_eV": 1.66, "density_g_per_cm3": 1.99, "volume_Å3_per_atom": 12.51, "magnetic_order": "none", "covalent_groups_of_non_metals_per_formula_unit": {"CNS": 2, "C4H4N8": 1}, "dimensions_of_bonding": 1, "is_polar": false, "nearest_neighbours_Å": {"C–H": 1.08, "C–N": 1.18, "N–N": 1.24, "C–S": 1.61, "Zn–N": 1.91}, "neighbours": {"Zn": "4 N (2 at 1.91 and 2 at 2.02 Å) [ZnN₄ tetrahedron, angles 99 to 120°]", "C1": "1 N at 1.18 Å and 1 S at 1.61 Å (N–C–S 179°)", "C2 and C3": "1 H at 1.08 Å and 2 N at 1.30 to 1.37 Å (N–C–N 108 to 110°)", "N1": "1 C at 1.18 Å and 1 Zn at 1.91 Å (C–N–Zn 166°)", "N2": "1 C at 1.31 Å, 1 N at 1.39 Å (C–N–N 110°) and 1 Zn at 2.02 Å", "N3": "1 C at 1.30 Å and 1 N at 1.39 Å (C–N–N 106°)", "N4": "2 C at 1.36 and 1.37 Å and 1 N at 1.37 Å", "N5": "2 N at 1.24 and 1.37 Å (111° apart)", "H1 and H2": "1 C at 1.08 Å", "S": "1 C at 1.61 Å"}, "lowest_mixture_of_other_formulas": [{"formula": "N2", "space_group": "P4_2/mnm", "share_of_atoms": 0.313, "formation_energy_eV_per_atom": -0.047, "structure_is_from": "the Materials Project"}, {"formula": "C3H6N6", "space_group": "P2_1/c", "share_of_atoms": 0.261, "formation_energy_eV_per_atom": -0.23}, {"formula": "C", "share_of_atoms": 0.209}, {"formula": "(NH4)2S5", "space_group": "P2_1/c", "share_of_atoms": 0.13, "formation_energy_eV_per_atom": -0.3, "structure_is_from": "the Materials Project"}, {"formula": "ZnS", "space_group": "F-43m", "share_of_atoms": 0.087, "formation_energy_eV_per_atom": -0.973, "structure_is_from": "the Materials Project"}], "energy_above_that_mixture_meV_per_atom": 388}, "measured": ["Measured at 173 K: a = 12.248 Å, b = 5.678 Å, c = 17.951 Å and β = 106.57° (Ding et al., CrystEngComm, 2015; COD 7220829). The relaxed volume is 3.8% smaller. In the measured cell, the relaxed fractional coordinates put every atom but H within 0.09 Å of its measured place, and every H within 0.16 Å. A measured place of H is often rough, above all where it was found with X-rays, which hardly see H and put it too near the atom that it is bonded to.", "Measured: volume 13.01 Å³/atom (173 K, diffraction)."], "notes_on_the_results": {"notes": ["DFT reaches this structure both by itself and after a learned potential has taken the relaxation's first steps. No distortion of lower symmetry was looked for, except any that an order of spins or orbitals brings, so the crystal may be unstable against one.", "The strongest bonds, judged by their lengths, form chains, and the shortest contact between those is N–H at 2.42 Å. Between atoms other than H it is C–N at 3.20 Å.", "The relaxed crystal is itself among the listed phases, and the Materials Project or the COD lists a sample in its space group.", "No moments survive from a start with parallel spins.", "The band gap is indirect, from a point near k = (0.02, 0.48, −0.02) to the zone-boundary point k = (1, 0, 0). The least direct gap lies at the zone-boundary point k = (1, 0, 0). Here k is in the reciprocal axes of the conventional cell."]}, "run_times": {"relaxation_and_ground_state": ["The learned potential PET-MAD, first guess at the structure, which DFT may not use (46 atoms): 24 s on 4 vCPUs (AMD EPYC).", "r²SCAN+rVV10 single point, 2 runs (46 atoms, 15 k-points, spin-polarised): 13 to 15 s each on 16 vCPUs (AMD EPYC).", "r²SCAN+rVV10 relaxation, 4 runs (46 atoms): from 22 s (15 k-points, 10 steps) to 28 s (15 k-points, 14 steps) on 16 vCPUs (AMD EPYC), summing to 98 s.", "r²SCAN+rVV10 single point with band energies, 3 runs (46 atoms, 15 k-points): from 14 s (bands at 50 k-points) to 30 s (bands at 47 k-points) on 16 vCPUs (AMD EPYC), summing to 58 s.", "Together these used 51 vCPU-minutes."]}}